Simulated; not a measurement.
{"formula": "LiNpI6", "space_group": "P-31m", "property": "magnetic ordering temperature, exchange couplings and magnons", "method": {"name": "r²SCAN+rVV10 fit to collinear orders' energies, with a classical Monte Carlo", "program": "The DFT code and UppASD 6.0.2", "known_error": "Our tests had too few crystals with such spins to give its error."}, "notes": ["These values belong to the calculated collinear order, which may well not be the real one, and another order would have others.", "The couplings are from the energies of collinear orders, with the relaxed crystal held. 10 runs were made, in cells of up to 32 atoms. The k-meshes have 16 to 32 points.", "The Curie–Weiss temperature is much rougher than an ordering temperature, and can have the wrong sign where couplings compete.", "With the same couplings, quantum spins S would have mean-field and Curie–Weiss temperatures (S + 1)/S times as large as these classical ones.", "The remaining notes are on the crystal's structure and ground state.", "A partly filled 5f shell has several states in r²SCAN, and a calculation can end in one that is up to 0.1 eV per atom above the lowest, with another gap and another ranking of the magnetic orders.", "The ground state's moments on neptunium are the spins alone, without the orbital moments that spin–orbit coupling brings. The real moments on neptunium, and their order, may be quite different, or they may vanish.", "r²SCAN puts the filled 5f levels of neptunium too high and the empty ones too low, so the real gap may be much wider than r²SCAN's, as it was by 1.5 to 2 eV in our tests of three dioxides.", "r²SCAN+rVV10 can choose the wrong magnetic order, or give one to a crystal that really has none."], "caution": "Some of these results are doubtful; see the notes after them.", "values": {"neel_temperature_K": null}, "structure": {"cell": {"a": 7.164, "c": 7.093}, "sites": [["Li", "1a", 0, 0, 0], ["Np", "1b", 0, 0, 0.5], ["I", "6k", 0.3272, 0, 0.2512]], "relaxed_in": "r²SCAN+rVV10", "starting_structure": "a calculated one, made by putting other elements into a structure from the Materials Project or the Crystallography Open Database and relaxing it with the learned potential PET-OMat"}, "ground_state": {"method": "r²SCAN+rVV10", "program": "dft", "energy_above_hull_meV_per_atom": 91, "magnetic_order": "antiferromagnetic"}, "notes_on_the_results": {"notes": ["Because of the f moments of Np, none of the figures below is given as a value.", "They are fitted to E = −Σ J e·e over pairs of unit vectors, so a positive J favours parallel spins. There are 2 couplings, out to 7.2 Å, which take in those of longer bonds. Of the couplings, 1 is too small to tell from none, and taken as none. The fit misses the energies by 0.89 meV per spin, where those energies span 18 meV per spin. So large a misfit could hide weak couplings that matter, so the results are rough. The spins are Np 2.0 μB, as their shares of the net moment when all are parallel. Spin–orbit coupling is left out, and the functional describes the f moments of Np badly, so what follows may be far from the truth.", "The chief couplings in meV, each with the first atom's number of such neighbours and how their spins lie: Np–Np −4.27 (6 at 7.16 Å, 67% opposed).", "All of one atom's couplings add up to: Np +8.53 meV. In such a sum each counts as positive where it favours this order. In the model, parallel spins lie 17 meV per spin above this order, with the structure held.", "Cooled in UppASD, the model ends in a spiral or canted state, 2.1 meV per spin below this order. That gain is 33.3% of the cooled state's energy. In that state the Np–Np pairs at 7.16 Å that are parallel in this order have a mean cosine of −0.50, and the Np–Np pairs at 7.16 Å that are opposed in this order have a mean cosine of −0.50.", "In a classical Monte Carlo (UppASD) the cooled state orders at 15 K, against 49 K in mean field. That state isn't the collinear order that was calculated. In one direction its order has next to no stiffness, since its layers or chains are hardly coupled or since couplings cancel, and a lone layer or chain of such spins never quite orders. So the Monte Carlo's figure is only an estimate: the temperature at which the order spreads across the finite sample that was simulated, or across one of its layers. Whether and where the real crystal orders would depend on its anisotropy and on quantum fluctuations, which are left out. The Curie–Weiss temperature is −99 K for these classical spins.", "The remaining notes are on the crystal's structure and ground state.", "The crystal's relaxation moved far from the starting structure.", "The crystal's relaxation began in space group C2/m with 8 atoms in the primitive cell, and ended within 0.03 Å of the higher symmetry of space group P-31m."]}, "run_times": {"this_property": ["r²SCAN+rVV10 single point, 10 runs (spin-polarised): from 35 s (16 atoms, 30 k-points) to 3.9 min (32 atoms, 16 k-points) on 16 vCPUs (Intel Xeon), summing to 21 min.", "UppASD, classical Heisenberg Monte Carlo temperature scan with the model's ground state (2 spins and 6 couplings per cell, supercells of some thousands of spins): 61 s on 16 vCPUs (AMD EPYC).", "Together these used 5.9 vCPU-hours."]}}